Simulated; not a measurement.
{"series": "Hf0.5Zr0.5O2 with n Ce on cation sites, in a cell of 32 formula units, as a (111) film at -2% strain", "what_changes": "the number n", "about": "These values are gathered from the members' own records, and the series may have further members that aren't given here. A pair of members is compared in the methods that have both. The methods disagree on it if two put it in opposite orders, each by more than any stated margin, and it's otherwise too close to tell if one is within that margin. Signs are counted likewise. A percentage is null where the mean size is within the margin. Agreement between methods doesn't show that they're right.", "quantities": [{"quantity": "the tetragonal (P4₂/nmc) phase's energy over that of the polar phase in the film's named orientation, in meV per formula unit"}, {"quantity": "the best-oriented polar phase's energy over that of the polar phase in the film's named orientation, in meV per formula unit"}, {"quantity": "the polar phase's gap, in eV", "methods_and_checks": ["DFT, from structures that the learned potential PET-MAD proposed. Each semilocal functional has its own relaxations, and any other method is a single point on those of r²SCAN+rVV10. A film is a bulk cell, strained from its own composition's stress-free polar phase. The gap counts a defect's level. The nearest checks against measurements follow. The HSE06 gap, against a film of Hf0.5Zr0.5O2: 6% too high on 1 value (mark 10%). This met our marks."], "agreement": {"margin": 0.03, "all methods": {"on_each_pair's_order": {"agree": 3, "disagree": 0}}}}, {"quantity": "the barrier to uniform reversal by the tetragonal structure, in meV per formula unit"}, {"quantity": "the barrier to uniform reversal across the cation planes, in meV per formula unit"}, {"quantity": "the barrier on the lowest free path found, in meV per formula unit"}, {"quantity": "the polarisation that reverses by the tetragonal structure, in μC/cm²", "methods_and_checks": ["DFT, from structures that the learned potential PET-MAD proposed. Each semilocal functional has its own relaxations, and any other method is a single point on those of r²SCAN+rVV10. A film is a bulk cell, strained from its own composition's stress-free polar phase. The nearest checks against measurements follow, for r²SCAN+rVV10. The polarisation by the tetragonal route, against spontaneous ones inferred from Y-doped HfO2 films: 12% off on 3 values (mark 20%). This met our marks. That polarisation, against √3 times the remanent one of (111) HfO2 films with Ce, Y or Zr: 2.1 times as large on 5 values (mark 20%); the changes are 46% off; 2 of 2 go the right way. This missed our marks. A remanent value counts only the part of a film that is polar and switches."], "agreement": {"margin": 0.3, "all methods": {"on_each_pair's_order": {"agree": 3, "disagree": 0}}}}, {"quantity": "the polarisation that reverses across the cation planes, in μC/cm²", "methods_and_checks": ["DFT, from structures that the learned potential PET-MAD proposed. Each semilocal functional has its own relaxations, and any other method is a single point on those of r²SCAN+rVV10. A film is a bulk cell, strained from its own composition's stress-free polar phase. The nearest checks against measurements follow, for r²SCAN+rVV10. The polarisation by the tetragonal route, against spontaneous ones inferred from Y-doped HfO2 films: 12% off on 3 values (mark 20%). This met our marks. That polarisation, against √3 times the remanent one of (111) HfO2 films with Ce, Y or Zr: 2.1 times as large on 5 values (mark 20%); the changes are 46% off; 2 of 2 go the right way. This missed our marks. A remanent value counts only the part of a film that is polar and switches."], "agreement": {"margin": 0.3, "all methods": {"on_each_pair's_order": {"agree": 3, "disagree": 0}}}}]}